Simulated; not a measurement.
{"formula": "Sr2Nb2O7", "space_group": "Cmc2_1", "property": "a calculation that gave no result", "of": {"calculation": "a search for hops in a learned potential", "settings": {"ion": "O", "by": "interstitial"}}, "method": {"name": "a search for hops in a learned potential, for the crystal as relaxed in r²SCAN", "program": "UPET 0.3.1, and the DFT code"}, "notes": ["The remaining notes are on the crystal's structure and ground state.", "In a wide-gap oxide of Ti, V, Nb, Ta, Mo or W, the gap in r²SCAN is typically 0 to 15% below the measured edge of absorption, by our tests."], "structure": {"cell": {"a": 3.961, "b": 26.878, "c": 5.736}, "sites": [["Sr", "4a", 0, 0.0515, 0], ["Sr", "4a", 0, 0.2078, 0.4339], ["Nb", "4a", 0, 0.3383, 0.4677], ["Nb", "4a", 0, 0.4418, 0.9989], ["O", "4a", 0, 0.0486, 0.5266], ["O", "4a", 0, 0.1508, 0.0029], ["O", "4a", 0, 0.2855, 0.6798], ["O", "4a", 0, 0.3001, 0.2057], ["O", "4a", 0, 0.3895, 0.7949], ["O", "4a", 0, 0.4073, 0.3028], ["O", "4a", 0, 0.4923, 0.7522]], "relaxed_in": "r²SCAN", "starting_structure": "a measured one from the Crystallography Open Database"}, "ground_state": {"method": "r²SCAN", "program": "dft", "energy_above_hull_meV_per_atom": 0, "magnetic_order": "none"}, "notes_on_the_results": {"notes": ["No barrier is given for interstitial O, since the search in the learned potential failed to reach the saddle of a hop that may decide the barrier, and a second search, in PET-OMat, gave no sound path either. So DFT had no sound path to calculate. The search ran in the learned potential PET-MAD, in a supercell of 88 atoms that repeats every 9.8 Å, with the crystal's lattice held. The interstitial and its saddles were then relaxed again in a cell of 264 atoms (15.8 Å), whose energies are given. The potential has no notion of charge. In PET-MAD the perfect supercell is slightly unstable: relaxed from small random shifts, its atoms end up to 0.28 Å from their sites, and its energy falls by 1.3 meV per atom, or 0.11 eV in all. The hops are those of the distorted supercell, with one of each kind standing for the rest. The interstitial can rest in several forms. Form A is a pair of O atoms 1.74 Å apart that share one O5 site. Form B, which is as low, is at (0.12, 0.62, 0.30), with 1 Nb at 2.09 Å and 1 O at 1.47 Å. Form C, which is 0.28 eV higher, is at (0.50, 0.13, 0.45), with 1 Nb at 2.02 Å and 1 O at 1.45 Å. Form D, which is 0.36 eV higher, is at (0.00, 0.08, 0.40), with 2 Nb at 2.21 to 2.25 Å and 1 O at 1.47 Å. Form E is 0.46 eV higher, F is 0.44 eV higher and G is 0.50 eV higher. Energies are counted from the interstitial's lowest form. The interstitial's lowest hops are one from form B to form C, of 1.02 Å, with its saddle at 0.54 eV; one from form A to form C, in which the interstitial only turns in place, 2 atoms moving by 1.10 and 0.76 Å, at 0.54 eV; one from form A to form A, in which 3 atoms move together, by 2.28, 1.02 and 0.76 Å, at 0.89 eV in the smaller cell. A saddle that is given only for the smaller cell couldn't be followed into the larger. Of 80 candidate hops, 3 were followed to a saddle. As the potential relaxes them, without DFT, the hops that it followed to a saddle cross the crystal along a at 0.89 eV, which is at best an upper limit. That figure doesn't count as a value. Halfway along, and roughly relaxed by the potential in the smaller cell, one hop whose saddle wasn't reached lies at 0.43 eV. The search broke down there, so that is no result. Its band had its highest image at 24.82 eV when given up, which is no result either. The search was then repeated with PET-OMat as the potential. As the potential relaxes them, without DFT, the hops that it followed to a saddle cross the crystal along a at 0.69 eV, which fails a check and may be far off. That figure doesn't count as a value. Halfway along, and roughly relaxed by the potential in the smaller cell, 2 hops whose saddles weren't reached lie at 0.04 eV and 0.19 eV (though its saddle is probably over 0.42). The search broke down there, so that is no result. Every barrier, place, length and energy here, but the perfect crystal's, comes from structures that the learned potential relaxed and DFT didn't. Fixed settings of the search for hops, unless a run says otherwise: BFGS relaxes the defect's forms to 0.015 eV/Å or for 150 steps, whichever comes first. A band starts with 5 to 9 images between its ends, and has springs of 1 eV/Å² and the improved tangent. FIRE moves it to 0.3 eV/Å or for 25 steps, and then, with its top image climbing and looser limits for the others, to 0.04 eV/Å or for 80 steps. A band that passes a resting place is split there. A top image that hasn't settled is then moved on its own, by BFGS. A hop is given up if its ends relax to other places, if over 0.12 eV/Å is left on its top image, or if an atom jumps over 2.2 Å between images. In a larger cell BFGS relaxes each form and saddle to 0.01 eV/Å or for 110 steps, with a saddle kept from moving along its band. Any band still running 120 minutes into the search is stopped, and so is any relaxation at 180 minutes. Within one search, any second potential only recalculates the energies, with no atom moved, and its figures aren't given here."]}, "run_times": {"this_calculation": ["The learned potential PET-MAD, relaxations and nudged elastic bands for an interstitial's hops (89 atoms, at least 3 paths, minima and saddles relaxed again with 265 atoms): 2.0 h on 16 vCPUs (Intel Xeon).", "The learned potential PET-OMat, relaxations and nudged elastic bands for an interstitial's hops (89 atoms, at least 15 paths, minima and saddles relaxed again with 265 atoms): 2.0 h on 16 vCPUs (AMD EPYC).", "Together these used 65 vCPU-hours."]}}